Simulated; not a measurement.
{"formula": "In2O3", "space_group": "Pbca", "property": "relaxed structure and formation energy", "method": {"name": "r²SCAN", "program": "dft", "known_error": "On oxides and halides in our tests, it missed measured formation enthalpies by 0.07 eV per atom and volumes by 1% on average. Its competing phases and elements may have used any of our builds. Put on one zero, their energies agreed within 0.13 meV per atom in nine of ten, but about one magnetic run in fifty ended in another state."}, "notes": ["A learned potential took the relaxation's first steps, and DFT finished it. No distortion of lower symmetry was looked for, except any that an order of spins or orbitals brings, so the crystal may be unstable against one.", "The hull is built from a list of measured and predicted phases of these elements, in the same method. Most of those were relaxed by a learned potential and then loosely by DFT, which in a few left the potential's cell as it was.", "A label such as In1 counts that element's sites, in the structure's order.", "The formation energy is relative to tetragonal In and O₂ molecules.", "A real form can lie above another if it is made at high pressure or temperature. DFT can also misrank two forms, as r²SCAN puts rutile above anatase, and hcp Co above bcc.", "The gap of an oxide of Zn, Cd, In or tetravalent Sn in r²SCAN is often half the real one."], "structure": {"cell": {"a": 5.515, "b": 5.701, "c": 15.948}, "sites": [["In", "8c", 0.0001, 0.2026, 0.0707], ["In", "8c", 0.0025, 0.2432, 0.8182], ["O", "8c", 0.141, 0.1218, 0.2018], ["O", "8c", 0.1468, 0.6588, 0.5523], ["O", "8c", 0.2058, 0.5246, 0.8753]], "relaxed_in": "r²SCAN", "before_relaxation": {"source": "a calculated one from the Materials Project", "space_group": "Pbca", "cell": {"a": 5.528, "b": 5.704, "c": 15.97}, "sites": [["In", "8c", 0, 0.204, 0.0706], ["In", "8c", 0.0023, 0.2419, 0.8182], ["O", "8c", 0.1408, 0.1232, 0.2018], ["O", "8c", 0.147, 0.6578, 0.5524], ["O", "8c", 0.2058, 0.5231, 0.8755]]}}, "values": {"formation_energy_eV_per_atom": -1.819, "energy_above_hull_meV_per_atom": 32, "cohesive_energy_eV_per_atom": 4.48, "band_gap_eV": 1.7, "gap_is_direct": true, "least_direct_gap_eV": 1.7, "density_g_per_cm3": 7.36, "volume_Å3_per_atom": 12.53, "magnetic_order": "none", "dimensions_of_bonding": 3, "is_polar": false, "nearest_neighbours_Å": {"In–O": 2.11}, "neighbours": {"In1": "6 O at 2.11 to 2.28 Å [InO₆ octahedron, angles 77 to 106°]", "In2": "6 O at 2.15 to 2.27 Å [InO₆ octahedron, angles 77 to 110°]", "O1": "4 In at 2.15 to 2.28 Å", "O2": "4 In at 2.12 to 2.27 Å", "O3": "4 In at 2.11 to 2.25 Å"}, "shortest_distances_of_other_pairs_Å": {"In–In": 3.1}, "lowest_mixture_of_other_formulas": [{"formula": "InO2", "space_group": "Pnnm", "share_of_atoms": 0.6, "formation_energy_eV_per_atom": -1.188, "structure_is_from": "the Materials Project"}, {"formula": "InO", "space_group": "I4/mmm", "share_of_atoms": 0.4, "formation_energy_eV_per_atom": -1.547, "structure_is_from": "Alexandria"}], "energy_above_that_mixture_meV_per_atom": -488}, "measured": ["Measured on In2O3 (bixbyite, Ia-3): band gap 2.9 eV (direct).", "Measured on In2O3 (cubic, Ia-3): band gap 2.8 eV (direct).", "Measured on In2O3 (cubic bixbyite, Ia-3): band gap 2.7 eV (single crystal, photoemission).", "Measured on In2O3 (bixbyite, Ia-3): band gap 2.7 eV (indirect, from optical absorption, approximate).", "Measured on In2O3 (cubic, Ia-3): cohesive energy 4.4626 eV per atom (0 K).", "Measured on In2O3 (Ia-3): cohesive energy 4.46 eV per atom (heats of formation).", "Measured on In2O3 (phase not stated): density 7.179 g/cm³ (cubic).", "Measured on In2O3 (D5_3, Ia-3): density 7.179 g/cm³.", "Measured on In2O3 (cubic, Ia-3): density 7.18 g/cm³ (298 K).", "Measured on In2O3 (cubic, Ia-3): formation enthalpy -925.79 kJ/mol, or -1.919 eV/atom (298.15 K).", "Measured on In2O3 (Ia-3): formation enthalpy -930.9 kJ/mol, or -1.93 eV/atom (298 K).", "Measured on In2O3 (phase not stated): optical gap 3.7 eV (direct).", "Measured on In2O3 (R-3c): volume 12.61 Å³/atom (diffraction)."], "notes_on_the_results": {"notes": ["Through its 6 O, In1 shares a face with 1 In, edges with 3 In, and corners with 9 In (In–O–In 116 to 132°). Through its 6 O, In2 shares a face with 1 In, edges with 2 In, and corners with 11 In (In–O–In 109 to 132°).", "The crystal lies 32 meV per atom above another structure of this formula, a measured one (COD 2310009) in space group Ia-3. That structure has a formation energy of −1.851 eV per atom and 13.1 Å³ per atom, and is listed with 40 atoms in its primitive cell. On its own mesh of k-points, that structure's gap is 1.7 eV in r²SCAN.", "The relaxed crystal is itself among the listed phases, one from the Materials Project, and the Materials Project or the COD lists a sample in its space group.", "No moments survive from a start with parallel spins.", "The band gap is direct, at Γ. The valence bands are as high at a point near k = (0.19, 0.21, 0.17), to within 0.01 eV. Here k is in the reciprocal axes of the conventional cell."]}, "run_times": {"relaxation_and_ground_state": ["The learned potential PET-MAD, first guess at the structure, which DFT may not use (40 atoms): 16 s on 4 vCPUs (AMD EPYC).", "r²SCAN single point (40 atoms, 18 k-points, spin-polarised): 35 s on 4 vCPUs (AMD EPYC).", "r²SCAN single point (40 atoms, 80 k-points): 15 s on 16 vCPUs (AMD EPYC).", "r²SCAN relaxation (40 atoms, 18 k-points, 4 steps): 12 s on 16 vCPUs (AMD EPYC).", "r²SCAN single point with band energies, 3 runs (40 atoms, 18 k-points): from 11 s (bands at 15 k-points) to 18 s (bands at 27 k-points) on 16 vCPUs (AMD EPYC), summing to 47 s.", "Together these used 23 vCPU-minutes."]}}